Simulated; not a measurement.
{"compound": "Mg(C5Me5)2", "formula": "C20H30Mg", "g_per_mol": 294.8, "ligands_with_charges_guessed_from_their_bond_lengths": {"C5Me5": "Cc1c(C)c(C)[c-](C)c1C, bound by 5 C"}, "crystal": "The start is a measured structure (at 100 K, Pal et al., 2018, doi:10.1021/acs.inorgchem.7b03079; COD 4349449). As it's used here, it's in P2_1/c and is made of molecules, with 6 C20H30Mg in a primitive cell.", "method": "Plane-wave PAW DFT in VASP 6.6.1, at 520 eV, without spin–orbit coupling. rev-vdW-DF2 relaxed the crystal, with its cell and in its starting symmetry unless a mode at Γ proved clearly unstable, and the free molecule. r²SCAN-D4, r²SCAN+rVV10 and, in all but the dearest crystals, PBE0-D4 are single points on those structures. The compound is taken to stay this crystal and to evaporate whole: melting, other crystal forms, the loss of a ligand and decomposition weren't calculated, so a value doesn't show that it can be sublimed. Each molecule is in a cube that keeps it over 9 Å from its images, with a dipole correction. The crystal's k-mesh is 2×2×1 for its energies, in a primitive cell of 9.9×12.3×22.3 Å, and repeats over at least 10.5 Å for its relaxation. PBE0's exact exchange is cut off at 7 Å in both phases. No larger or smaller molecule was tried in the vapour. Its vibrations weren't calculated, so it has no vapour pressure, and the crystal's stability is untested.", "known_errors": ["In a check against measurements, rev-vdW-DF2 met our marks for enthalpies and temperatures, but missed our mark for changes between like compounds. They're mostly halides, carbonyls, cyclopentadienyls and β-diketonates, with no amide or alkoxide. Some vibrations, single points and gases' shapes were redone after its first scores.", "On 69 measured crystals the enthalpy's mean error was 13% in rev-vdW-DF2, 13% in r²SCAN-D4, 19% in r²SCAN+rVV10 and 11% in PBE0-D4, with biases of +8%, +3%, +17% and +3%. Part of that is the measurements', as two of one compound differ by 13% on average, in the 39 that have several. In rev-vdW-DF2 the change between 92 like pairs was off by 14 kJ/mol (81% of its mean size), with the right sign in 40 of the 53 changes of 10 kJ/mol or more.", "On 29, the kelvins at which a measured pressure is reached were off by 8%, 12%, 8% and 12%, in that order of methods, and the pressures by a mean 1.0, 1.6, 1.0 and 1.7 powers of ten. For the 16 metal-organics, hypothetical packings included, log10 of the calculated pressure over the measured one averaged +1.2, +1.9, +0.1 and +2.4, and 9 M(acac)3's entropies of sublimation were 12 to 20% too high, which r²SCAN+rVV10's high enthalpies offset.", "Hypothetical packings were off by 24% in 25 enthalpies and 15% in 6 temperatures, in rev-vdW-DF2. The worst temperature, ZrBr4's, was off by -44%.", "A second DFT program, our DFT code, repeated 44 early crystals' static energies on the same structures. It differed by a mean 1.5% in r²SCAN+rVV10, but was always lower in rev-vdW-DF2: by 4 to 7% for compounds with carbon, and by up to 18% for halides.", "In small crystals, 680 eV (six tested) or finer grids (five) moved the static energies by 0.6% at most. Another 3 Å on the least vacuum and the mesh's least repeat (eleven) moved them by up to 0.3%, or 2% in SbI3. A larger cell for the vibrations moved six crystals' entropies by up to 1.6%, and their lowest optical modes by up to 7%, but in 39 whose first cell had forces of over 0.04 eV/Å it moved the entropy by up to 6%, and in 17 of those a low mode by 10 to 58%. ", "For a random 30 early molecules of over 35 atoms, a longer search of the gas's shapes, from another seed, gained at most 0.6 kJ/mol (0.3% of the static energy). "], "spin": {"net_unpaired_electrons": "0", "about": "No other spin of the crystal's own molecule was calculated."}, "sublimation": [{"change": "Mg(C5Me5)2, crystal → Mg(C5Me5)2, gas", "static_energy_kJ_per_mol": {"rev-vdW-DF2": 111.6, "r²SCAN-D4": 98.2, "r²SCAN+rVV10": 115.5, "PBE0-D4": 90.8, "range": "24.7 kJ/mol, 24% of their mean size"}, "enthalpy_at_298_K_kJ_per_mol_guessed_as_2RT_less": {"rev-vdW-DF2": 106.6, "r²SCAN-D4": 93.3, "r²SCAN+rVV10": 110.5, "PBE0-D4": 85.8, "range": "24.7 kJ/mol, 25% of their mean size"}}], "parts_of_the_first_static_energy_kJ_per_mol": {"parting_the_rigid_molecules_in_rev-vdW-DF2": 117.2, "their_relaxing_in_the_gas_in_rev-vdW-DF2": -5.5, "the_D4_term_of_r²SCAN-D4": 66.7, "the_D4_term_of_PBE0-D4": 106.6}, "in_rev-vdW-DF2": {"mean_bonds_Å": {"measured": {"Mg–C": 2.306}, "relaxed_crystal": {"Mg–C": 2.302}, "gas": {"Mg–C": 2.306}}, "crystal": {"density_g_per_cm3": 1.084, "short_contacts_between_molecules_Å": {"C···H": 2.62, "H···H": 2.14, "C···C": 3.34}, "space_group": "P2_1/c", "hall_symbol": "-P 2ybc", "cell_Å_and_degrees": [9.892, 12.31, 22.273, 90.0, 92.67, 90.0], "fractional_sites": "Mg 0.6506 0.5160 0.1649; Mg 0.0000 0.0000 0.0000; C 0.9891 0.5258 0.1462; C 0.7987 0.4912 0.0298; C 0.8552 0.7071 0.2283; C 0.5326 0.6441 0.0425; C 0.5762 0.7820 0.1614; C 0.6398 0.5185 0.3146; C 0.8014 0.3265 0.2507; C 0.3648 0.5576 0.2395; C 0.6201 0.2501 0.1343; C 0.3494 0.3880 0.1294; C 0.8554 0.5811 0.1337; C 0.7675 0.5642 0.0815; C 0.7961 0.6631 0.1699; C 0.6531 0.6351 0.0858; C 0.6712 0.6965 0.1403; C 0.5959 0.4588 0.2582; C 0.6667 0.3724 0.2299; C 0.4715 0.4771 0.2240; C 0.5860 0.3378 0.1781; C 0.4651 0.4023 0.1747; C 0.0229 0.2022 0.0997; C 0.9027 0.9753 0.1409; C 0.2813 0.1523 0.0213; C 0.0860 0.7846 0.0861; C 0.3194 0.8977 0.0150; C 0.0767 0.0921 0.0843; C 0.0227 0.9896 0.1027; C 0.1905 0.0705 0.0486; C 0.1035 0.9049 0.0783; C 0.2069 0.9552 0.0449; H 0.0693 0.5616 0.1194; H 0.9852 0.4385 0.1351; H 0.0234 0.5330 0.1938; H 0.7072 0.4690 0.0025; H 0.8480 0.4150 0.0451; H 0.8686 0.5309 0.9992; H 0.9310 0.7711 0.2212; H 0.9062 0.6434 0.2559; H 0.7765 0.7435 0.2555; H 0.5279 0.7235 0.0197; H 0.5349 0.5815 0.0073; H 0.4359 0.6352 0.0651; H 0.5993 0.8628 0.1427; H 0.5809 0.7912 0.2107; H 0.4698 0.7642 0.1476; H 0.5819 0.4920 0.3533; H 0.6242 0.6071 0.3101; H 0.7474 0.5053 0.3273; H 0.7907 0.2542 0.2796; H 0.8619 0.3862 0.2773; H 0.8619 0.3009 0.2128; H 0.3038 0.5280 0.2765; H 0.2939 0.5735 0.2009; H 0.4085 0.6363 0.2541; H 0.5517 0.1794 0.1367; H 0.7236 0.2196 0.1435; H 0.6133 0.2786 0.0872; H 0.2779 0.3248 0.1435; H 0.3842 0.3625 0.0853; H 0.2903 0.4633 0.1225; H 0.0530 0.2264 0.1463; H 0.9113 0.2052 0.0958; H 0.0611 0.2655 0.0699; H 0.9302 0.9847 0.1894; H 0.8566 0.8942 0.1351; H 0.8231 0.0359 0.1301; H 0.3731 0.1669 0.0504; H 0.2313 0.2315 0.0137; H 0.3159 0.1250 0.9773; H 0.1611 0.7513 0.1196; H 0.0995 0.7397 0.0439; H 0.9850 0.7637 0.1015; H 0.4116 0.8929 0.0450; H 0.2915 0.8136 0.0028; H 0.3488 0.9393 0.9737"}, "gas": {"Mg(C5Me5)2": {"search": "The learned potential OrbMol-v2 relaxed 24 shaken starts, with any groups turned, and no other isomer tried. DFT relaxed the shape that it has in the crystal's start, and the potential's lowest. They ended within 0.3 kJ/mol. One ring was then turned halfway to its next atom and it was relaxed again, which gained under 0.3 kJ/mol, if anything.", "ligand_atoms_at_bonding_distance": "Mg has 10 C", "dipole_D": 0.0, "structure_Å": "Mg 0.000 0.000 0.000; C 1.968 -1.717 -2.153; C 2.023 1.477 -2.277; C 1.978 -2.587 0.924; C 2.066 2.582 0.723; C 2.039 0.070 2.701; C -1.968 1.717 2.153; C -2.023 -1.477 2.277; C -1.978 2.587 -0.924; C -2.066 -2.582 -0.723; C -2.039 -0.070 -2.701; C 1.936 -0.788 -0.974; C 1.960 0.644 -1.030; C 1.940 -1.178 0.406; C 1.980 1.139 0.316; C 1.967 0.013 1.203; C -1.936 0.788 0.974; C -1.960 -0.644 1.030; C -1.940 1.178 -0.406; C -1.980 -1.139 -0.316; C -1.967 -0.013 -1.203; H 1.464 -2.672 -1.938; H 3.004 -1.963 -2.450; H 1.479 -1.278 -3.036; H 1.551 2.463 -2.138; H 1.518 0.987 -3.124; H 3.066 1.663 -2.591; H 3.015 -2.950 1.042; H 1.471 -3.289 0.244; H 1.495 -2.676 1.910; H 3.115 2.917 0.814; H 1.582 3.246 -0.010; H 1.587 2.763 1.698; H 3.084 0.066 3.060; H 1.538 -0.791 3.170; H 1.568 0.982 3.101; H -1.479 1.278 3.036; H -3.004 1.963 2.450; H -1.464 2.672 1.938; H -1.518 -0.987 3.124; H -1.551 -2.463 2.138; H -3.066 -1.663 2.591; H -1.495 2.676 -1.910; H -1.471 3.289 -0.244; H -3.015 2.950 -1.042; H -3.115 -2.917 -0.814; H -1.582 -3.246 0.010; H -1.587 -2.763 -1.698; H -1.538 0.791 -3.170; H -3.084 -0.066 -3.060; H -1.568 -0.982 -3.101"}}}, "run_times": ["r²SCAN single point on a molecule, to choose its spin, in VASP (51 atoms): 69 s on 16 vCPUs (AMD EPYC).", "rev-vdW-DF2 relaxation of a crystal and its cell in VASP (306 atoms): 2,533 s on 32 vCPUs (AMD EPYC).", "single points on a crystal, up to r²SCAN+rVV10, in VASP (306 atoms): 757 s on 32 vCPUs (Intel Xeon).", "single points on a crystal, up to PBE0, in VASP (306 atoms): 5,294 s on 32 vCPUs (AMD EPYC).", "rev-vdW-DF2 single point on a molecule in its crystal's shape, in VASP, 2 runs (51 atoms): 117 to 219 s each on 16 vCPUs (AMD EPYC).", "a search of a molecule's shapes, with the learned potential OrbMol-v2 (51 atoms): 211 s on 8 vCPUs (AMD EPYC).", "rev-vdW-DF2 relaxation of a molecule in VASP, 3 runs (51 atoms): 174 to 982 s each on 16 vCPUs (AMD EPYC, Intel Xeon).", "single points on a molecule, up to r²SCAN+rVV10, in VASP (51 atoms): 386 s on 16 vCPUs (Intel Xeon).", "single points on a molecule, up to PBE0, in VASP (51 atoms): 217 s on 16 vCPUs (AMD EPYC)."]}